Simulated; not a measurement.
{"formula": "La2Au3Al4Sb", "space_group": "P-4m2", "property": "optical response and colour of a metal", "method": {"name": "r²SCAN", "program": "dft", "known_error": "In our tests on 21 metals, its reflectance near 633 nm missed the measured one by 4 percentage points in the median, but by 19 to 28 in copper, TiN and AuAl₂, and in an earlier test by 38 in VN."}, "notes": ["The spectrum is that of independent particles, without local fields or spin–orbit coupling. The free electrons' damping isn't calculated, but taken as 0.1 eV. The transitions between bands are smeared by 0.1 eV, and their lifetimes, which would smooth peaks and dips, are left out.", "A reflectance is a flat surface's at normal incidence, and the colour is that of its mirror reflection in daylight. They and ε are means over polarisations. The film is free-standing and has that mean ε, and the sunlight is AM1.5G. The sphere is far smaller than the wavelength, and a value for a range is a mean over photon energy.", "r²SCAN puts the filled d bands of Au too high, so any transitions from them begin too low, in a true metal by some tenths of an eV. r²SCAN misplaces the f levels of La, so the transitions from or to them are unreliable.", "The lowest plasmon is taken as the first energy at which ε₁ rises through zero with an ε₂ under 2, or under 5 if that zero is sharp. The strongest peak of energy loss can lie far higher. Over 8 eV ε₁ often grazes zero, so the plasmon can be many eV wide, and another zero could have counted. Its energy hasn't been tested against measurement."], "values": {"unscreened_plasma_energy_of_free_electrons_eV": 4.04, "least_unscreened_plasma_energy_over_polarisations_eV": 2.97, "polarisation_of_plasmon_and_onset": "across c", "lowest_plasmon_eV": 12.91, "interband_onset_eV": null, "reflectance_percent": {"450 nm": 55, "550 nm": 54, "633 nm": 52, "650 nm": 52}, "permittivity_at_633_nm": {"ε1": 1.9, "ε2": 20}, "interband_ε2": {"0.5 eV": 64, "0.75 eV": 37, "1 eV": 33, "1.25 eV": 20, "1.5 eV": 19, "2 eV": 20, "3 eV": 14, "5 eV": 7.8}, "colour_CIELAB": {"L*": 78, "a*": -1, "b*": -1, "C*": 1}, "sunlight_absorbed_by_an_opaque_piece_percent": 41, "daylight_through_a_10_nm_film_percent": 22, "width_of_hyperbolic_range_eV": 0.0, "absorption_of_a_small_sphere_in_water_um2_per_um3": {"400 to 700 nm": 15, "700 to 1350 nm": 6.2}, "mean_interband_ε2_from_800_to_2500_nm": 31}, "structure": {"cell": {"a": 4.522, "c": 10.535}, "sites": [["La", "2g", 0, 0.5, 0.256], ["Au", "1a", 0, 0, 0], ["Au", "2g", 0, 0.5, 0.6225], ["Al", "1c", 0.5, 0.5, 0.5], ["Al", "1d", 0, 0, 0.5], ["Al", "2g", 0, 0.5, 0.856], ["Sb", "1b", 0.5, 0.5, 0]], "relaxed_in": "r²SCAN", "starting_structure": "a calculated one from the Alexandria database"}, "ground_state": {"method": "r²SCAN", "program": "dft", "energy_above_hull_meV_per_atom": 115, "magnetic_order": "none"}, "notes_on_the_results": {"notes": ["The free electrons' plasma energy is 4.04 eV (4.5 across c and 3.0 along c). The plasmon is given for light polarised across c, where the crystal conducts best. That polarisation's ε₁ first rises through zero at 1.74 eV, but with an ε₂ of 19 that is too damped to count as a plasmon. The lowest zero that is sharp, or has little loss, is the plasmon at 12.91 eV.", "For light polarised across c, the ε₂ of the transitions between bands is already over 1 at 0.3 eV, the lowest energy that is looked at, so no onset is given. A clear window, in which it stays under 1 just above the plasmon, is looked for only where the plasmon lies under 5 eV.", "The absorption of a small sphere of it in water has no strong, clear peak between 0.5 and 5 eV, but rises to 69 μm² per μm³ by 5 eV. The sphere's plasmon needs ε₁ near −3.5 and a small ε₂.", "From 1.24 eV to 1.74 eV, ε₁ is negative for one polarisation and positive for another, and that is the widest of several such stretches. But to count as hyperbolic it has to be larger in size than ε₂ in both, and no such range is 0.05 eV wide. Within that stretch it comes nearest at 1.44 eV, where ε is −6.1 + 18i across c and 5.5 + 22i along c."]}, "run_times": {"this_property": ["r²SCAN single point with independent-particle optics (10 atoms, 294 k-points, 147-point k-mesh for the optics, 140 bands, k·p interpolation between the k-points): 44 s on 4 vCPUs (AMD EPYC)."]}}